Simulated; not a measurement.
{"material": "amorphous Ge₃₈Sb₂₆Se₃₆", "nominal_atomic_percent": {"Ge": 38.0, "Sb": 26.0, "Se": 36.0}, "how_its_cells_were_made": "A learned potential (a NEP) cooled 6 melts of about 100 atoms (starting temperature 1200 K) at 0.7 K/ps, under 0.3 GPa, and another, PET-MAD, annealed them. VASP, in r²SCAN+rVV10 without spin, then relaxed each glass's atoms and volume at 0 K. The melts were cooled under a load, which was chosen to bring six trial glasses near their measured densities. So fast a quench leaves more disorder than a real glass has, and the composition may really crystallise or unmix.", "cell": "Number 6 of 6. One cell's values scatter about the glass's.", "atoms_in_the_cell": {"Ge": 38, "Sb": 26, "Se": 36}, "structure": {"method": "A learned potential's quench, last relaxed in r²SCAN+rVV10 by our DFT code.", "cubic_cell_side_angstrom": 14.148, "positions_angstrom": {"Ge": [[3.44, 7.27, 11.01], [1.58, 12.38, 6.16], [7.48, 3.63, 9.85], [10.69, 13.0, 10.92], [10.1, 10.78, 6.75], [8.6, 5.41, 12.96], [2.98, 13.34, 7.96], [3.12, 11.67, 9.82], [8.71, 10.77, 1.31], [6.84, 0.58, 8.16], [1.05, 10.32, 10.54], [0.99, 5.82, 3.77], [12.94, 5.17, 2.66], [6.19, 10.16, 11.52], [11.82, 7.92, 4.73], [7.8, 0.77, 2.69], [10.18, 1.57, 8.52], [4.77, 9.77, 13.48], [1.69, 6.27, 7.89], [3.54, 7.64, 13.48], [9.26, 4.19, 2.32], [0.09, 2.21, 7.96], [9.0, 14.14, 7.0], [2.41, 5.02, 5.74], [4.18, 6.71, 5.28], [2.39, 4.83, 1.83], [3.12, 11.64, 13.32], [10.46, 5.3, 11.26], [10.49, 12.6, 1.48], [7.76, 7.28, 0.35], [12.46, 1.28, 9.37], [2.15, 11.42, 2.55], [6.22, 10.52, 1.17], [5.76, 12.93, 1.46], [7.36, 7.95, 4.8], [9.29, 9.92, 12.2], [4.07, 7.8, 2.97], [1.96, 2.36, 13.9]], "Sb": [[2.69, 1.83, 8.49], [13.57, 13.73, 5.41], [5.49, 3.28, 13.51], [8.95, 1.71, 10.93], [12.53, 3.46, 11.11], [0.96, 8.11, 0.01], [12.74, 1.51, 1.12], [13.19, 10.57, 8.7], [6.23, 5.2, 11.57], [12.64, 11.03, 2.15], [0.65, 9.88, 6.38], [12.28, 10.55, 5.03], [12.4, 7.73, 8.78], [5.19, 7.2, 8.95], [0.08, 2.34, 5.29], [13.29, 4.63, 8.62], [4.77, 5.84, 0.92], [0.12, 13.26, 2.69], [0.57, 10.86, 13.27], [2.96, 2.36, 5.59], [3.43, 4.96, 9.68], [1.41, 8.47, 2.91], [8.03, 11.5, 5.19], [10.67, 3.94, 7.38], [12.68, 4.37, 0.1], [9.7, 8.44, 7.95]], "Se": [[9.75, 7.07, 5.74], [6.85, 0.26, 10.54], [13.08, 13.43, 10.46], [8.41, 6.38, 2.49], [3.44, 13.21, 11.59], [3.43, 13.26, 0.93], [0.29, 0.81, 13.39], [13.42, 6.84, 6.05], [5.19, 13.42, 6.99], [6.38, 2.95, 7.85], [7.8, 11.76, 12.42], [9.17, 5.31, 9.09], [11.37, 10.75, 11.55], [3.4, 8.17, 7.24], [11.42, 7.45, 11.36], [7.3, 0.3, 0.4], [9.84, 8.94, 0.18], [5.32, 10.74, 9.41], [9.3, 9.92, 3.47], [6.32, 5.97, 5.98], [11.24, 3.72, 3.63], [5.9, 13.85, 3.65], [3.52, 2.24, 12.17], [7.84, 8.44, 11.01], [9.92, 13.97, 3.35], [2.69, 2.41, 2.02], [7.58, 2.97, 3.51], [9.32, 3.43, 0.06], [11.02, 0.01, 13.88], [1.21, 7.96, 10.47], [11.97, 7.35, 2.43], [5.44, 9.84, 3.3], [3.31, 11.97, 4.57], [9.53, 12.25, 8.57], [6.87, 9.63, 6.59], [1.15, 4.7, 13.76]]}}, "density": {"method": "The volume that VASP's r²SCAN+rVV10 gave after the learned potential's quench.", "known_error": "It was about 4% under the measured density in 32 chalcogenide glasses and films.", "g_per_cm3": 5.14}, "thermal_conductivity": {"method": "Calculated by the harmonic theory of Allen and Feldman, in r²SCAN+rVV10 without spin, by our plane-wave PAW DFT code. That relaxed the cell's atoms again at its volume, to 0.003 eV/Å, and found its force constants by perturbation theory, at 300 eV and Γ. They were interpolated to 4×4×4 wavevectors. The long-ranged forces of the Born charges are left out in this cell, where the filled and empty levels at that k-point, which may be a defect's, lie within 0.5 eV, and the levels there are smeared by 0.05 eV. A mode's diffusivity sums its couplings to the others by the heat flux, and we gave that sum's delta function a Gaussian's standard deviation of 0.4 meV, which is four spacings of the lower half of the modes. The modes have Bose–Einstein statistics, and the structure is frozen at every temperature. Anharmonicity, the long free paths of sound waves, any electrons' heat and a film's interfaces are left out.", "known_error": "It usually reads low, and it failed its check on changes. For about 35 chalcogenide glasses and films at room temperature, it gave a median of about 0.75 of the measured value, and 0.6 to 1.15 for eight in ten. Most bulk selenides read about 0.7, as did Ge₂Sb₂Te₅, the best-measured film, while one laboratory's films and two Te-rich glasses mostly read high. It followed the changes among bulk Ge–Ga–Se glasses, but among like tellurides it did worse than assuming none. Other temperatures are unchecked, and many such glasses soften or crystallise below 600 K.", "at_300_k_w_per_m_k": 0.171, "along_x_y_and_z_at_300_k_w_per_m_k": [0.163, 0.188, 0.162], "by_temperature_w_per_m_k": {"100 K": 0.156, "150 K": 0.165, "200 K": 0.168, "250 K": 0.17, "300 K": 0.171, "400 K": 0.172, "500 K": 0.172, "600 K": 0.173}}, "run_times": ["r²SCAN+rVV10 relaxation, perturbation theory and Allen–Feldman sums in our DFT code (100 atoms): 928 s on 16 vCPUs (AMD EPYC)."]}